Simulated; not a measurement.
{"formula": "Y2CuP", "space_group": "Amm2", "property": "Bader charges", "method": {"name": "r²SCAN, with Bader's analysis of the density", "program": "our DFT code", "known_error": "In our tests on over 100 crystals, our DFT code's and VASP's mean charges of an element differed by 0.01 e in the median, and by about 0.3 e at most, in perchlorates, where our DFT code's match a calculation with all the electrons."}, "notes": ["A Bader charge is not an oxidation state: in a salt it's usually smaller, and in an alloy it also counts how the atoms share the space.", "Our own script averages the atoms' charges, and gives any maximum of the density on a bond between two like atoms of a non-metal or metalloid to those atoms.", "Electrons between the atoms, as in an electride, count as an atom's unless the density has a maximum there.", "The remaining notes are on the crystal's structure and ground state.", "r²SCAN can give a metal moments that are too large, or that the real one lacks, and can choose the wrong order."], "values": {"mean_charges_e": {"Y": 1.56, "Cu": -1.29, "P": -1.82}, "mean_basin_volumes_Å3": {"Y": 16.9, "Cu": 23.3, "P": 26.6}}, "structure": {"cell": {"a": 3.957, "b": 3.978, "c": 10.643}, "sites": [["Y", "2a", 0, 0, 0], ["Y", "2b", 0.5, 0, 0.2862], ["Cu", "2a", 0, 0, 0.7107], ["P", "2b", 0.5, 0, 0.5707]], "relaxed_in": "r²SCAN", "starting_structure": "a calculated one from the Alexandria database"}, "ground_state": {"method": "r²SCAN", "program": "our DFT code", "energy_above_hull_meV_per_atom": 89, "magnetic_order": "ferromagnetic"}, "run_times": {"this_property": ["Our DFT code, r²SCAN single point with Bader charges (4 atoms, 2,600 k-points, spin-polarised): 48 s on 16 vCPUs (AMD EPYC)."]}}